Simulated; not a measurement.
{"formula": "NiPt6Al2", "space_group": "Fmmm", "property": "magnetocrystalline anisotropy and orbital moments", "method": {"name": "r²SCAN with spin–orbit coupling, in the projected form, by second variation, summed by tetrahedra", "program": "dft", "known_error": "On 20 ferromagnetic metals in our tests, given their measured structures and orders, it had the measured easy direction for 16 and the anisotropy constant within a factor of two for 10, but another order can reverse its sign. r²SCAN has no unique form for spins that can tilt. On 60 random magnets with small cells, in the DFT code but with smearing, older PAW data and coarser k-meshes, the spin–orbit part in its multicollinear form, which we trust less, differed from the projected form's by a median of 21%, and had the other sign for 6. In the projected form, second variation came within 10% of self-consistent runs for 56 of the 58 of those that had both."}, "notes": ["With so heavy an element, second variation can be a third off a self-consistent result.", "The anisotropy is for 0 K, and includes the dipolar energy. We haven't tested the orbital moments against measurements.", "An element's sites are numbered as they come in the structure.", "The remaining notes are on the crystal's structure and ground state.", "r²SCAN can give a metal moments that are too large, or that the real one lacks, and can choose the wrong order."], "values": {"anisotropy_constant_MJ_per_m3": 0.46, "anisotropy_energy_meV_per_magnetic_atom": 0.37, "easy_axis": "c", "hard_axis": "b", "direction_is_clear_of_the_k_point_error": true, "orbital_moments_μB": {"spins along c": {"Ni": -0.004, "Pt1": 0.024, "Pt2": 0.004}, "spins along a": {"Ni": -0.011, "Pt1": 0.008, "Pt2": 0.012}}}, "structure": {"cell": {"a": 3.918, "b": 11.129, "c": 11.764}, "sites": [["Ni", "4a", 0, 0, 0], ["Pt", "8h", 0, 0.3413, 0], ["Pt", "16m", 0, 0.1526, 0.1682], ["Al", "8i", 0, 0, 0.3423]], "relaxed_in": "r²SCAN", "starting_structure": "a calculated one from the Alexandria database"}, "ground_state": {"method": "r²SCAN", "program": "dft", "energy_above_hull_meV_per_atom": 5, "magnetic_order": "antiferromagnetic"}, "notes_on_the_results": {"notes": ["In the calculated order, spins are parallel out to 3.92 Å, and opposed in all of the Ni–Ni pairs at 5.90 Å and in none at 6.20 Å. The real crystal's pattern can be another.", "Spin–orbit coupling is added to the collinear state by second variation. In r²SCAN the spin moments within atomic spheres are Ni ±0.73, Pt1 ±0.06 μB.", "The easiest direction is c. Spins along a cost 0.366 meV per magnetic atom more, and along b, the hardest, 0.969. The barrier between the first two is K = 0.46 MJ/m³, to within about 0.01 from the k-points and how they are summed.", "In meV per magnetic atom, the energy along a less that along c is made of +0.382 from spin–orbit coupling in second variation with smearing, −0.015 from removing the smearing and −0.001 from the dipolar fields between the atoms (without a sample's shape). Half the change in each element's spin–orbit energy is Ni +0.156, Pt +0.233, Al −0.001. That splits what two elements cause together equally between them, and would add up to the first part if second order were exact.", "Orbital moments are means over a site's atoms, projected on orthogonalised (Löwdin) atomic orbitals, in second variation, and positive where parallel to the atom's spin.", "The dipolar part is summed over the spin density of the run without spin–orbit coupling. It leaves out each atom's field on itself, taking an atom to be all the points that lie nearest to it.", "In its projected form, r²SCAN sees the spin density only along the direction that is being tested, so a tilt of the spins away from that direction has no exchange field.", "The finest k-mesh has 1,536 points. The directions' energies are summed on it by tetrahedra, which have no smearing but converge more slowly with the k-mesh. The density, the spin and orbital moments and the elements' shares have a Gaussian smearing of 0.1 eV. The PAW data and the cutoff, of 627 eV, are the defaults of the DFT code."]}, "run_times": {"this_property": ["r²SCAN single point (18 atoms, 192 k-points, spin-polarised): 34 s on 8 vCPUs (Intel Xeon).", "NumPy and SciPy, dipolar sum over the spin density: 7 s on 8 vCPUs (Intel Xeon).", "r²SCAN single point with force-theorem magnetic anisotropy, continued from the converged state, 2 runs (18 atoms, 192 k-points, spin-polarised): 2.2 min and 8.7 min (1,536-point k-mesh for the non-self-consistent bands) on 8 vCPUs (Intel Xeon).", "Together these used 93 vCPU-minutes."]}}